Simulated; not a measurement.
{"molecule": "FeOCl", "what": "How chlorooxoiron ionises, takes up an electron and breaks into ions, in the gas", "formula": "ClFeO", "about": "Each species is calculated as one molecule in vacuum, in its lowest form found. Molecules are chosen to fill series, and some have never been made.", "series": ["The ions of MOCl, in the gas", "The ions of Fe(O)X, in the gas", "The ions of FeOClₙ, in the gas", "Ions by the loss of O from MOCl, in the gas", "Ions by the loss of O from Fe(O)X, in the gas", "Ions by the loss of O from FeOClₙ, in the gas", "Ions by the loss of Cl from MOCl, in the gas", "Ions by the loss of X from Fe(O)X, in the gas"], "method": {"program": "PySCF 2.15.1, with density fitting. Our own code converges most of its orbitals, by direct minimisation, moves the atoms, and does some of its sums in a faster order.", "structures": "Relaxed in ωB97X-D3(BJ) and def2-TZVP (def2-SVP on C and H past 12 atoms), with core potentials beyond Kr, and with diffuse s and p functions for an anion. Differences of its forces gave the harmonic vibrations. Hirshfeld's charges and spins rest on spherical, spin-restricted Hartree–Fock atoms in their ground configurations, with fractional fillings.", "search": "A neutral's shapes, conformers and spins were searched with the learned potential OrbMol-v2, and then with DFT. Each ion was relaxed in its likely spins, first in def2-SVP, from the neutral's structure, from forms that the potential proposed and, with up to 8 atoms, from stretched and bent ones. It's the lowest form that any start reached, even if its bonds changed. Other isomers weren't searched for, and may lie lower.", "energies": "Differences of single points on those structures, with all electrons and scalar relativity (X2C), in x2c-TZVPPall with diffuse s, p and d functions (on H, x2c-TZVPall with a diffuse s). Each electronic state is the lowest found in ωB97X-D3(BJ), and the other methods start from it. Open shells are unrestricted, and so is a singlet where that was found to lower it. The main method is ωB97M-V, whose VV10 term is added after convergence, and B2GP-PLYP is a double hybrid. Each species has the spin that is lowest in ωB97M-V, unless all three other functionals put another lower. PBE0, and r²SCAN more so, tend to spread a hole or an extra electron too widely, which makes such ions too stable. An anion counts only if it holds its electron, in ωB97M-V and at its own structure, since the energy of one that doesn't depends on the basis.", "CCSD(T)": "On BHandHLYP's determinant of the same state, in x2c-QZVPPall with diffuse s to f functions (on H, x2c-TZVPPall with diffuse s and p). The empty orbitals are cut to the natural ones with fillings over about 10⁻⁴, and MP2 adds the rest. The valence is correlated, with the outer core of groups 1 to 12 and the filled d shell of groups 13 and 14. It isn't extrapolated to a complete basis.", "shared_terms": "Every method's value includes the same spin–orbit shift, from two-component X2C with Boettger's screening, in a split-valence basis, with 30% exact and 70% non-collinear Slater exchange, whose spin part is scaled where a transition metal's spin would otherwise change. In tests that scaling itself lowered a state by up to 0.14 eV (2% of an ionisation energy), and which states had it isn't recorded. The shift can also miss much of a degenerate level's lowering, which matters most in small radicals of heavy metals. Adiabatic values and thresholds are for 0 K, with the same unscaled zero-point energies. Vertical ones have none. An affinity is positive where the anion lies below the neutral.", "neutrals_whose_search_was_refined_in_PBE0-D3(BJ)_in_dft": ["FeCl"]}, "checks_against_measurements": ["On 24 measured vertical ionisation energies of transition metals' compounds (d⁰ and d¹⁰ halides and oxides, metallocenes and two carbonyls), ωB97M-V is off by a mean of 0.22 eV (2.3%), which passes the limit of 5% that was set beforehand, as do its trends. It had no case like this one, so this counts as unchecked.", "On 23 measured adiabatic ionisation energies of transition metals' compounds (small oxides, carbonyls, Cp compounds and three monofluorides), ωB97M-V is off by a mean of 0.22 eV (2.9%), which passes the limit of 5% that was set beforehand, as do its trends. It had no case like this one, so this counts as unchecked.", "On 36 measured adiabatic electron affinities of transition metals' compounds (mostly oxides and carbonyls, with only two halides), ωB97M-V is off by a mean of 0.20 eV (9.8%), which passes the limit of 12% that was set beforehand, as do its trends. It had no case like this one, so this counts as unchecked.", "On 14 measured vertical detachment energies (two thirds of them of metal halides' closed-shell anions), ωB97M-V is off by a mean of 0.13 eV (2.7%), but that is too few to judge. It gave no value for 1 more. Its mean signed error is -2.0%, and its largest is 0.22 eV. Its differences between related molecules are 17% off, and 5 of the 5 that are clearly not zero have the right sign. The other methods' mean errors are PBE0-D3(BJ) 11.1% on 14, r²SCAN-D4 15.0% on 14, B2GP-PLYP-D3(BJ) 5.4% on 14, CCSD(T) 1.2% on 14.", "On 16 measured thresholds of dissociative ionisation (of halomethanes, three hydrides and three carbonyls), ωB97M-V is off by a mean of 0.25 eV (2.1%), which passes the limit of 3% that was set beforehand, as do its trends. It had no case like this one, so this counts as unchecked.", "Vertical affinities and the other thresholds have no check of their own."], "check_of_the_search": "120 of these molecules, of up to 25 atoms, were drawn at random and calculated again from other starts, with twice the search. Of 63 main-group ones, 59 kept their ionisation energies and adiabatic affinity within 0.05 eV (about 0.5% of an ionisation energy), and in 1 a value changed by over 0.2 eV or only one search found the ion. Of 57 with a transition metal, 54 kept their ionisation energies and adiabatic affinity within 0.05 eV (about 0.5% of an ionisation energy), and in none a value changed by over 0.2 eV or only one search found the ion.", "check_in_a_second_code": "Psi4 1.11 repeated ωB97M-V's single points for 56 small molecules drawn at random, from its own first guess and with no search for the electronic state. Of 99 adiabatic ionisation energies and affinities, 88 agree within 0.02 eV (about 0.2% of an ionisation energy, or 1% of an affinity), and 9 differ by over 0.1 eV. In 8 of those Psi4's total energies are the higher, as they would be if it stopped in a higher state. The median difference is 0.3 meV. ", "doubts": ["Some of these results are doubtful; see the notes after them."], "ionisation": {"vertical_ionisation_energy": {"eV": {"ωB97M-V": 10.95, "PBE0-D3(BJ)": 10.81, "r²SCAN-D4": 10.7, "B2GP-PLYP-D3(BJ)": 11.41, "CCSD(T)": 11.07}, "agreement": "They agree on its sign, and span 0.71 eV (6% of ωB97M-V's).", "of_which_eV": {"spin–orbit": 0.0}}, "adiabatic_ionisation_energy": {"eV": {"ωB97M-V": 10.5, "PBE0-D3(BJ)": 10.37, "r²SCAN-D4": 9.92, "B2GP-PLYP-D3(BJ)": 11.28, "CCSD(T)": 10.38}, "agreement": "They agree on its sign, and span 1.36 eV (13% of ωB97M-V's).", "of_which_eV": {"zero-point": 0.02, "spin–orbit": 0.0}}, "the_ion's_relaxation_from_the_neutral's_structure_in_ωB97M-V_eV": -0.47, "the_orbital_that_is_emptied_in_ωB97M-V": {"percent_on": {"O 2p": 93, "Fe 3d": 4}, "rms_radius_Å": 1.1, "without_that_electron_it_is_a": "quintet"}}, "attachment": {"vertical_electron_affinity": {"eV": {"ωB97M-V": 2.68, "PBE0-D3(BJ)": 2.47, "r²SCAN-D4": 2.41, "B2GP-PLYP-D3(BJ)": 2.36, "CCSD(T)": 2.37}, "agreement": "They agree on its sign, and span 0.32 eV (12% of ωB97M-V's).", "of_which_eV": {"spin–orbit": 0.0}}, "adiabatic_electron_affinity": {"eV": {"ωB97M-V": 2.75, "PBE0-D3(BJ)": 2.53, "r²SCAN-D4": 2.45, "B2GP-PLYP-D3(BJ)": 2.44, "CCSD(T)": 2.43}, "agreement": "They agree on its sign, and span 0.32 eV (12% of ωB97M-V's).", "of_which_eV": {"zero-point": 0.0, "spin–orbit": 0.0}}, "anion's_vertical_detachment_energy": {"eV": {"ωB97M-V": 2.87, "PBE0-D3(BJ)": 2.65, "r²SCAN-D4": 2.57, "B2GP-PLYP-D3(BJ)": 2.53, "CCSD(T)": 2.55}, "agreement": "They agree on its sign, and span 0.34 eV (12% of ωB97M-V's).", "of_which_eV": {"spin–orbit": 0.0}}, "the_ion's_relaxation_from_the_neutral's_structure_in_ωB97M-V_eV": -0.07, "the_extra_electron's_orbital_in_the_relaxed_anion_in_ωB97M-V": {"percent_on": {"Fe 3d": 100}, "rms_radius_Å": 0.8, "without_that_electron_it_is_a": "sextet"}}, "breaking": {"a_threshold_is": "The least energy that an electron has to bring, for two parts at rest in their lowest forms. An ion can appear later than that, since no barrier or rate of breaking is calculated, and attachment happens only at the molecule's resonances, which aren't calculated either. A negative threshold means that the step gives out energy. To break a bond into neutrals or an ion pair, an electron usually has to excite the molecule first, which can take several eV more than the energy given. Only the breaks that are listed were calculated, and another, such as one within a ligand or the loss of H2 or HX, may need less.", "breaks": [{"parts": [{"species": "FeCl", "name": "iron monochloride", "spins": {"FeCl": "sextet", "FeCl⁺": "quintet", "FeCl⁻": "quintet"}, "in_ωB97M-V_eV": {"adiabatic ionisation energy": 7.82, "adiabatic electron affinity": 1.76}}, {"species": "O", "name": "oxygen atom", "spins": {"O": "triplet", "O⁺": "quartet", "O⁻": "doublet"}, "in_ωB97M-V_eV": {"adiabatic ionisation energy": 13.79, "adiabatic electron affinity": 1.47}}], "thresholds": [{"bond dissociation energy at 0 K": "FeOCl → FeCl + O", "eV": {"ωB97M-V": 4.43, "PBE0-D3(BJ)": 4.44, "r²SCAN-D4": 5.08, "B2GP-PLYP-D3(BJ)": 4.63, "CCSD(T)": 4.8}, "agreement": "They agree on its sign, and span 0.65 eV (15% of ωB97M-V's).", "of_which_eV": {"zero-point": -0.07, "spin–orbit": 0.0}}, {"dissociative ionisation": "e⁻ + FeOCl → FeCl⁺ + O + 2 e⁻", "eV": {"ωB97M-V": 12.25, "PBE0-D3(BJ)": 12.41, "r²SCAN-D4": 13.06, "B2GP-PLYP-D3(BJ)": 12.61, "CCSD(T)": 12.81}, "agreement": "They agree on its sign, and span 0.81 eV (7% of ωB97M-V's).", "of_which_eV": {"zero-point": -0.06, "spin–orbit": 0.0}, "dissociation_energy_of_FeOCl⁺_into_these_in_ωB97M-V_eV": 1.75}, {"dissociative ionisation": "e⁻ + FeOCl → FeCl + O⁺ + 2 e⁻", "eV": {"ωB97M-V": 18.21, "PBE0-D3(BJ)": 18.27, "r²SCAN-D4": 18.77, "B2GP-PLYP-D3(BJ)": 18.27, "CCSD(T)": 18.3}, "agreement": "They agree on its sign, and span 0.56 eV (3% of ωB97M-V's).", "of_which_eV": {"zero-point": -0.07, "spin–orbit": 0.0}, "dissociation_energy_of_FeOCl⁺_into_these_in_ωB97M-V_eV": 7.72}, {"dissociative attachment": "e⁻ + FeOCl → FeCl⁻ + O", "eV": {"ωB97M-V": 2.67, "PBE0-D3(BJ)": 2.92, "r²SCAN-D4": 3.42, "B2GP-PLYP-D3(BJ)": 3.13, "CCSD(T)": 3.17}, "agreement": "They agree on its sign, and span 0.75 eV (28% of ωB97M-V's).", "of_which_eV": {"zero-point": -0.07, "spin–orbit": 0.0}, "dissociation_energy_of_FeOCl⁻_into_these_in_ωB97M-V_eV": 5.42}, {"dissociative attachment": "e⁻ + FeOCl → FeCl + O⁻", "eV": {"ωB97M-V": 2.96, "PBE0-D3(BJ)": 3.07, "r²SCAN-D4": 3.59, "B2GP-PLYP-D3(BJ)": 3.25, "CCSD(T)": 3.41}, "agreement": "They agree on its sign, and span 0.63 eV (21% of ωB97M-V's).", "of_which_eV": {"zero-point": -0.07, "spin–orbit": 0.0}, "dissociation_energy_of_FeOCl⁻_into_these_in_ωB97M-V_eV": 5.71}, {"ion pair": "e⁻ + FeOCl → FeCl⁺ + O⁻ + e⁻", "eV": {"ωB97M-V": 10.78, "PBE0-D3(BJ)": 11.04, "r²SCAN-D4": 11.57, "B2GP-PLYP-D3(BJ)": 11.24, "CCSD(T)": 11.42}, "agreement": "They agree on its sign, and span 0.79 eV (7% of ωB97M-V's).", "of_which_eV": {"zero-point": -0.06, "spin–orbit": 0.0}}]}, {"parts": [{"species": "FeO", "name": "iron monoxide", "spins": {"FeO": "quintet", "FeO⁺": "sextet", "FeO⁻": "quartet"}, "in_ωB97M-V_eV": {"adiabatic ionisation energy": 8.66, "adiabatic electron affinity": 1.58}}, {"species": "Cl", "name": "chlorine atom", "spins": {"Cl": "doublet", "Cl⁺": "triplet", "Cl⁻": "singlet"}, "in_ωB97M-V_eV": {"adiabatic ionisation energy": 12.99, "adiabatic electron affinity": 3.59}}], "thresholds": [{"bond dissociation energy at 0 K": "FeOCl → FeO + Cl", "eV": {"ωB97M-V": 3.95, "PBE0-D3(BJ)": 3.99, "r²SCAN-D4": 4.03, "B2GP-PLYP-D3(BJ)": 4.65, "CCSD(T)": 4.19}, "agreement": "They agree on its sign, and span 0.70 eV (18% of ωB97M-V's).", "of_which_eV": {"zero-point": -0.03, "spin–orbit": -0.04}}, {"dissociative ionisation": "e⁻ + FeOCl → FeO⁺ + Cl + 2 e⁻", "eV": {"ωB97M-V": 12.61, "PBE0-D3(BJ)": 12.62, "r²SCAN-D4": 12.73, "B2GP-PLYP-D3(BJ)": 12.55, "CCSD(T)": 12.65}, "agreement": "They agree on its sign, and span 0.18 eV (1% of ωB97M-V's).", "of_which_eV": {"zero-point": -0.04, "spin–orbit": -0.04}, "dissociation_energy_of_FeOCl⁺_into_these_in_ωB97M-V_eV": 2.11}, {"dissociative ionisation": "e⁻ + FeOCl → FeO + Cl⁺ + 2 e⁻", "eV": {"ωB97M-V": 16.94, "PBE0-D3(BJ)": 16.96, "r²SCAN-D4": 17.06, "B2GP-PLYP-D3(BJ)": 17.54, "CCSD(T)": 17.09}, "agreement": "They agree on its sign, and span 0.60 eV (4% of ωB97M-V's).", "of_which_eV": {"zero-point": -0.03, "spin–orbit": -0.02}, "dissociation_energy_of_FeOCl⁺_into_these_in_ωB97M-V_eV": 6.44}, {"dissociative attachment": "e⁻ + FeOCl → FeO⁻ + Cl", "eV": {"ωB97M-V": 2.37, "PBE0-D3(BJ)": 2.61, "r²SCAN-D4": 2.65, "B2GP-PLYP-D3(BJ)": 2.77, "CCSD(T)": 2.68}, "agreement": "They agree on its sign, and span 0.40 eV (17% of ωB97M-V's).", "of_which_eV": {"zero-point": -0.04, "spin–orbit": -0.09}, "dissociation_energy_of_FeOCl⁻_into_these_in_ωB97M-V_eV": 5.12}, {"dissociative attachment": "e⁻ + FeOCl → FeO + Cl⁻", "eV": {"ωB97M-V": 0.36, "PBE0-D3(BJ)": 0.47, "r²SCAN-D4": 0.46, "B2GP-PLYP-D3(BJ)": 1.15, "CCSD(T)": 0.67}, "agreement": "They agree on its sign, and span 0.79 eV (219% of ωB97M-V's).", "of_which_eV": {"zero-point": -0.03, "spin–orbit": 0.0}, "dissociation_energy_of_FeOCl⁻_into_these_in_ωB97M-V_eV": 3.12}, {"ion pair": "e⁻ + FeOCl → FeO⁺ + Cl⁻ + e⁻", "eV": {"ωB97M-V": 9.02, "PBE0-D3(BJ)": 9.1, "r²SCAN-D4": 9.16, "B2GP-PLYP-D3(BJ)": 9.04, "CCSD(T)": 9.13}, "agreement": "They agree on its sign, and span 0.14 eV (2% of ωB97M-V's).", "of_which_eV": {"zero-point": -0.04, "spin–orbit": 0.0}}]}], "notes": ["In ωB97M-V the lowest dissociative ionisation here is e⁻ + FeOCl → FeCl⁺ + O + 2 e⁻, at 12.25 eV. Another is lower in r²SCAN-D4, B2GP-PLYP-D3(BJ) and CCSD(T).", "In ωB97M-V the lowest dissociative attachment here is e⁻ + FeOCl → FeO + Cl⁻, at 0.36 eV. It's the lowest in the other methods too."]}, "structures": [{"species": "FeOCl", "spin": "sextet", "⟨S²⟩_in_ωB97M-V": 8.77, "spins_relaxed": ["doublet", "quartet", "sextet"], "electronic_energies_of_other_low_spins_over_this_one_eV": {"quartet": {"ωB97M-V": 0.14, "PBE0-D3(BJ)": 0.31, "r²SCAN-D4": 0.55, "B2GP-PLYP-D3(BJ)": 0.66, "note": "This is a mixture of spins (⟨S²⟩ is 4.54 in ωB97M-V), so the pure quartet's gap may differ much."}}, "starts_relaxed": {"by the learned potential": 26, "by DFT": 15}, "in_ωB97X-D3(BJ)": {"parts": [{"part": "Fe", "count": 1, "Hirshfeld_charge_e": 0.65, "Hirshfeld_spin": 4.04}, {"part": "O", "count": 1, "distances_Å": {"Fe–O": 1.632}, "Hirshfeld_charge_e": -0.36, "Hirshfeld_spin": 0.86}, {"part": "Cl", "count": 1, "distances_Å": {"Fe–Cl": 2.166}, "Hirshfeld_charge_e": -0.29, "Hirshfeld_spin": 0.1}], "angles_degrees": {"Cl–Fe–O": [180]}, "zero_point_energy_eV": 0.091, "harmonic_wavenumbers_cm⁻¹": "66 67 412 925", "atoms_Å": "Fe 0.000 0.000 0.000; O 1.526 -0.141 0.560; Cl -2.025 0.184 -0.745"}}, {"species": "FeOCl⁺", "spin": "quintet", "⟨S²⟩_in_ωB97M-V": 6.11, "spins_relaxed": ["singlet", "triplet", "quintet", "septet"], "electronic_energies_of_other_low_spins_over_this_one_eV": {"septet": {"ωB97M-V": 0.36, "PBE0-D3(BJ)": 0.41, "r²SCAN-D4": 0.8, "B2GP-PLYP-D3(BJ)": 0.0}, "triplet": {"ωB97M-V": 0.4, "PBE0-D3(BJ)": 0.5, "r²SCAN-D4": 0.64, "B2GP-PLYP-D3(BJ)": 0.45, "note": "This is a mixture of spins (⟨S²⟩ is 3.02 in ωB97M-V), so the pure triplet's gap may differ much."}}, "starts_relaxed": {"by the learned potential": 72, "by DFT": 23}, "in_ωB97X-D3(BJ)": {"parts": [{"part": "Fe", "count": 1, "Hirshfeld_charge_e": 0.95, "Hirshfeld_spin": 3.3}, {"part": "O", "count": 1, "distances_Å": {"Fe–O": 1.558}, "Hirshfeld_charge_e": -0.06, "Hirshfeld_spin": 0.46}, {"part": "Cl", "count": 1, "distances_Å": {"Fe–Cl": 2.023}, "Hirshfeld_charge_e": 0.12, "Hirshfeld_spin": 0.24}], "angles_degrees": {"Cl–Fe–O": [108]}, "zero_point_energy_eV": 0.107, "harmonic_wavenumbers_cm⁻¹": "208 525 986", "atoms_Å": "Fe 0.000 0.000 0.000; O 0.995 -1.100 0.478; Cl -1.721 -0.906 -0.555"}}, {"species": "FeOCl⁻", "spin": "quintet", "⟨S²⟩_in_ωB97M-V": 6.02, "spins_relaxed": ["singlet", "triplet", "quintet", "septet"], "starts_relaxed": {"by the learned potential": 44, "by DFT": 11}, "in_ωB97X-D3(BJ)": {"parts": [{"part": "Fe", "count": 1, "Hirshfeld_charge_e": 0.11, "Hirshfeld_spin": 3.55}, {"part": "O", "count": 1, "distances_Å": {"Fe–O": 1.663}, "Hirshfeld_charge_e": -0.65, "Hirshfeld_spin": 0.36}, {"part": "Cl", "count": 1, "distances_Å": {"Fe–Cl": 2.278}, "Hirshfeld_charge_e": -0.46, "Hirshfeld_spin": 0.08}], "angles_degrees": {"Cl–Fe–O": [180]}, "zero_point_energy_eV": 0.089, "harmonic_wavenumbers_cm⁻¹": "126 129 317 869", "atoms_Å": "Fe 0.000 0.000 0.000; O -1.101 -0.477 -1.151; Cl 1.509 0.654 1.576"}}], "notes_on_the_results": {"doubts": ["ωB97M-V is 0.64 eV from CCSD(T) for e⁻ + FeOCl → FeCl⁺ + O⁻ + e⁻ (and over 0.35 eV for 4 more thresholds), so the main value is unsure.", "CCSD(T) is unsure, since its triples move it by 0.76 eV for e⁻ + FeOCl → FeCl + O⁺ + 2 e⁻ (and over 0.6 eV for 2 more thresholds).", "The double hybrid lies 0.78 eV outside the other functionals' range for the adiabatic ionisation energy (and over 0.6 eV for 2 thresholds). Either side may be wrong, as where one determinant describes a species badly.", "The quartet of FeOCl lies too close to its sextet to be sure of its spin.", "In the reference determinant of CCSD(T), FeOCl⁺ is a mixture of spins (⟨S²⟩ is 6.56, against 6.00 for a pure quintet), which makes CCSD(T) and B2GP-PLYP-D3(BJ) less sure.", "The methods disagree on the spin of FeCl: the quartet is lower in ωB97M-V, by up to 0.14 eV. The relaxed FeCl is taken as the sextet in every method.", "In ωB97M-V, FeO⁻ is a mixture of spins (⟨S²⟩ is 4.30, against 3.75 for a pure quartet), and no energy is corrected for that.", "In ωB97M-V, FeOCl⁺ at the neutral's structure is a mixture of spins (⟨S²⟩ is 6.72, against 6.00 for a pure quintet), and no energy is corrected for that."]}, "run_times": ["search over shapes, conformers and spins, with the learned potential OrbMol-v2, 2 runs (2 to 3 atoms): 13 to 14 s each on 4 vCPUs (AMD EPYC, Intel Xeon).", "ωB97X-D3(BJ) relaxations of a neutral species, with its vibrations, and its single points in four functionals and with spin–orbit coupling, and its ions at that structure, its Hartree–Fock orbitals and its dipole in small fields, in PySCF, 5 runs (1 to 3 atoms): 20 to 558 s each on 4 vCPUs (AMD EPYC).", "CCSD(T) in a quadruple-zeta basis, in PySCF, 12 runs (2 to 3 atoms): 42 to 426 s each on 8 vCPUs (AMD EPYC).", "search over the ions' shapes, conformers and spins, with the learned potential OrbMol-v2 (3 atoms): 30 s on 4 vCPUs (AMD EPYC).", "ωB97X-D3(BJ) relaxations of a cation, with its vibrations, and its single points in four functionals and with spin–orbit coupling, in PySCF, 5 runs (1 to 3 atoms): 7 to 653 s each on 4 vCPUs (AMD EPYC).", "ωB97X-D3(BJ) relaxations of an anion, with its vibrations, and its single points in four functionals and with spin–orbit coupling, in PySCF, 5 runs (1 to 3 atoms): 10 to 336 s each on 4 vCPUs (AMD EPYC).", "CCSD(T) in a quadruple-zeta basis, in PySCF, 6 runs (1 atoms): 5 to 10 s each on 4 vCPUs (AMD EPYC)."]}